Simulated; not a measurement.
{"title": "Solution and diffusion of H in amorphous Ta₂N", "host": "amorphous Ta₂N", "guest": "H", "method": "Plane-wave PAW DFT in VASP 6.6.1, as means over periodic cells of 100 to 120 atoms that learned potentials quenched. The learned potential PET-MAD-S 1.6 mapped the guest's sites and hops. r²SCAN chose among them, and relaxed the lowest site and the highest saddle. PBEsol and RPBE are single points on those structures, scaled to their own volumes of the host, and may themselves prefer others. The searches, relaxations and vibrations used 400 eV, the k-point (¼, ¼, ¼), Gaussian smearing of 0.15 eV and, for most elements, cheaper PAW files. The final single points used 500 eV, a shifted 2×2×2 mesh and smearing of 0.1 eV, extrapolated to none, with the files H_GW, N_GW_new, Ta_pv. Atoms were moved without spin. r²SCAN's final run was repeated from starting moments for the glass alone, and for another structure if that or a rough test of its own gained over 0.01 eV. The lower counts, and the other methods have no spin. r²SCAN favours moments, so a few μB in a cell needn't mean that the real glass is magnetic. The potential's own forces on the glass alone were subtracted from it, and we added weak springs against the glass's rearrangements, which it puts too low. Sites and tops were ranked by DFT's single points, less the potential's estimate of their further relaxation, and it also chose the steps of DFT's relaxations. The highest saddle was converged on DFT's forces, has a negative curvature along its mode, and was relaxed to both sides. The energies of the other sites and tops are r²SCAN's single points at structures that the potential relaxed, and so are too high, and can lie over the converged saddle. The chain's neighbours and jumps are all the potential's, and its sample of places is spread evenly over the potential's ranking.", "lab_check": "This sort of case hasn't been checked against measurements. For H in metallic glasses, the same calculation mostly gave barriers that were too high, by 30 to 80%, and too low a D.", "known_errors": "Six cells with H, O or F were repeated in r²SCAN in four ways: on a 3×3×3 mesh, at 600 eV with more exact PAW files, relaxed on the final settings, and in a second program (our DFT code). The activation energy of diffusion moved by at most 0.08 eV or 6%, and the solution energy by at most 0.03 eV or 14% for H, and 0.11 eV or 3% for O and F. The search can err by more. A harder map, from another seed, changed neither energy in three cells with H. In six with O or F it left the solution energy alone, and changed the activation energy by −7 to +3%, or once by −13% through a fall of the glass's own. In three with Cl it moved the solution energy by −0.9 to +0.2 eV (up to 70%), and the activation energy by −8 to +39%. Relaxing four more sites in DFT gave a lower total energy in 2 of 12 cells with O or F, by 8 and 24% of the activation energy, perhaps through falls of the glass's own. No other guest had these tests. They came before a further search, with the guest in each host atom's place, which a cell names if it had it. Between the cells of one glass, the activation energy of diffusion has a standard deviation of about 15%. The solution energy's is 0.06 eV for H in alloys and 0.2 eV in nitrides and carbides (of a typical 0.4 eV), 0.2 to 0.3 eV for N, O and F (about 10%), 0.3 to 0.4 eV for B, C and Cl (35 to 50%), and 0.2, 0.45 and 0.7 eV for He, S and Ar (about 20%). Br's is 0.7 eV, as large as its typical value. A smaller difference between two hosts may be chance.", "the_host": {"cells": "3 periodic cells with no surface, chosen from four or five for a low energy and no strong Bragg peak, though so small a cell can be partly ordered or demixed. Learned potentials quenched them from the melt (NEP89, under 1 GPa, at about 600 K/ps; PET-MAD-S 1.6 at about 3000 K/ps), with springs to keep hot anions from pairing. The learned PET-MAD-S 1.6 annealed each briefly and kept whichever of 460 or more local disturbances, swaps of unlike atoms among them, lowered it, and r²SCAN relaxed it to about zero stress, in our DFT code, which also gave its density and modulus. Such a glass can still settle further, and a deposited film can be more porous, less pure or crystalline.", "atoms_in_a_cell": {"N": 36, "Ta": 72}, "density_g_cm3": 14.87, "rough_bulk_modulus_GPa": 240.0}, "definitions": "The guest is one added, neutral atom in a cell of fixed size. No atom is taken out, so a slow reaction with the film could end lower. Its solution energy is that of the lowest site found, over the glass and one atom's share of H₂ gas, in the same method. The activation energy of permeation is that of the highest saddle on the lowest chain of hops found that repeats without end, in whichever direction is easiest, from the same zero, and can be negative. That of diffusion is the difference of the two. Both are for a dilute guest that has found the lowest site, with no pores, surfaces or other guests, and none of the three includes vibrations. A chain restores the glass once in each period, so any easier way that leaves it changed, as by trading places with its atoms, is missed. Sites at which the potential shows that the glass has had a fall of its own aren't used. Where DFT still finds that the glass's moves at the site or the saddle lower it without the guest, that energy counts from the lower glass. The guest's own damage can hide such a fall, and none is taken out of the total energies of the chain and the other places. Vibrations are the guest's own, harmonic, with the host held, and at the saddle the two highest count. All three can be real there, since the unstable mode also moves the host. A zero-point term is to be added to its energy. D can be off by several orders of magnitude, and by most when cold. It's the chain's mean squared jump times the quantum harmonic rate from the lowest site over the highest saddle, with no tunnelling, no other sites filled and no other saddles. Its mean over the cells is geometric. A partial volume comes from the rise in pressure and the host's rough bulk modulus, and so does the estimated change at a relaxed volume, which isn't included in any value. Neighbours are at most 15% farther than the nearest atom, or 28% once each distance is divided by the sum of the two covalent radii. atoms_near gives the x, y and z from the guest, in Å, of the atoms within 3.4 Å. Charges are Bader's.", "means_over_the_cells": {"solution_energy_eV": {"r²SCAN": -0.62, "PBEsol": -0.7, "RPBE": -0.4}, "activation_energy_of_permeation_eV": {"r²SCAN": 0.26, "PBEsol": 0.09, "RPBE": 0.41}, "activation_energy_of_diffusion_eV": {"r²SCAN": 0.88, "PBEsol": 0.79, "RPBE": 0.81}, "zero-point_terms_eV": {"r²SCAN": {"solution_energy": 0.07, "activation_energy_of_permeation": 0.05, "activation_energy_of_diffusion": -0.02}}, "log10_of_D_in_m²_per_s": {"25 °C": {"r²SCAN": -21.4, "PBEsol": -19.8, "RPBE": -20.2, "spread": 1.6}, "100 °C": {"r²SCAN": -18.4, "PBEsol": -17.1, "RPBE": -17.5, "spread": 1.3}, "400 °C": {"r²SCAN": -13.0, "PBEsol": -12.3, "RPBE": -12.5, "spread": 0.7}}, "log10_of_the_ideal_gas's_pressure_in_bar_that_half_fills_the_lowest_site": {"25 °C": {"r²SCAN": -13.2, "PBEsol": -15.9, "RPBE": -5.9, "spread": 9.9}, "100 °C": {"r²SCAN": -9.2, "PBEsol": -11.3, "RPBE": -3.4, "spread": 7.9}, "400 °C": {"r²SCAN": -2.0, "PBEsol": -3.1, "RPBE": 1.3, "spread": 4.4}}}, "methods_agree_on_the_sign_of": {"solution_energy": true, "activation_energy_of_permeation": true}, "methods'_spread_as_a_%_of_the_activation_energy_of_diffusion": 11, "by_cell": {"cell 1": {"search": "On the potential, 417 starts, 100 shakes of the lower sites and 198 rough paths gave sites at 145 places over 1 Å apart, and 39 saddles.", "solution_energy_eV": {"r²SCAN": -0.66, "PBEsol": -0.74, "RPBE": -0.44}, "activation_energy_of_permeation_eV": {"r²SCAN": 0.16, "PBEsol": -0.05, "RPBE": 0.31}, "activation_energy_of_diffusion_eV": {"r²SCAN": 0.82, "PBEsol": 0.69, "RPBE": 0.75}, "r²SCAN": {"lowest_site": {"neighbours_Å": "Ta 1.90, Ta 2.04, Ta 2.05", "charge_e": -0.56, "cell's_moment_μB": {"with_the_guest": 0.0, "glass_alone": 0.0}, "wavenumbers_per_cm": "561, 1201, 1408", "partial_volume_Å³": 1.1, "estimated_change_at_a_relaxed_volume_eV": -0.01, "host's_largest_move_Å": "Ta 0.08", "without_the_guest": "the glass relaxes back", "atoms_near": "Ta 0.95 -1.34 -0.96; Ta -0.42 -1.39 1.43; Ta 0.34 1.67 -1.14; N 1.35 1.93 0.67; N 0.75 0.02 2.58; N -1.85 1.53 -1.36; Ta -1.64 -0.09 -2.62; N -0.52 -1.90 -2.43; Ta -1.01 1.07 2.82; N -2.40 -0.28 2.14; N 3.11 -0.99 -0.84; Ta -1.81 -2.70 -0.95; Ta 3.27 0.77 0.51"}, "highest_saddle": {"neighbours_Å": "Ta 1.80, Ta 1.89, Ta 1.94", "charge_e": -0.63, "cell's_moment_μB": {"with_the_guest": 0.0, "glass_alone": 0.0}, "wavenumbers_per_cm": "548i, 1386, 1957", "partial_volume_Å³": 1.5, "estimated_change_at_a_relaxed_volume_eV": -0.01, "host's_largest_move_Å": "Ta 0.15", "without_the_guest": "the glass relaxes back", "atoms_near": "Ta -0.49 -0.17 1.72; Ta 0.12 -1.77 -0.67; Ta 0.23 1.74 -0.81; N 0.05 -0.10 -2.20; Ta 2.47 -0.24 0.58; N -2.32 0.88 1.26; N 1.87 -2.36 0.56; Ta 2.19 0.11 -2.14; Ta -2.07 -0.46 -2.29; Ta -1.16 2.75 1.40; N -0.44 1.54 2.96; N -1.76 2.80 -0.64"}, "total_energies_over_the_lowest_site's_on_the_searches'_settings_eV": {"an_even_sample_of_the_places": [["4 Ta", 0.27], ["4 Ta", 0.56], ["4 Ta", 0.65], ["4 Ta", 0.79], ["3 Ta", 0.88], ["4 Ta", 0.79], ["4 Ta", 0.84], ["4 Ta", 1.15], ["1 N, 4 Ta", 1.32], ["1 N, 4 Ta", 2.02]], "one_period_of_the_chain": [{"from": "4 Ta", "site_eV": 0.67, "jump_Å": 2.1, "through": "3 Ta", "converged_saddle_eV": 0.84}, {"from": "4 Ta", "site_eV": 0.75, "jump_Å": 1.3, "through": "3 Ta", "top_eV": 0.86}, {"from": "4 Ta", "site_eV": 0.52, "jump_Å": 1.7, "through": "3 Ta", "top_eV": 0.54}, {"from": "4 Ta", "site_eV": 0.27, "jump_Å": 1.2, "through": "3 Ta", "top_eV": 0.66}, {"from": "3 Ta", "site_eV": 0.7, "jump_Å": 1.2, "through": "3 Ta", "top_eV": 0.7}, {"from": "5 Ta", "site_eV": 0.46, "jump_Å": 1.8, "through": "4 Ta", "top_eV": 0.71}, {"from": "3 Ta", "site_eV": 0.31, "jump_Å": 1.2, "through": "3 Ta", "top_eV": 0.67}, {"from": "4 Ta", "site_eV": 0.61, "jump_Å": 0.8, "through": "5 Ta", "top_eV": 0.61}, {"from": "4 Ta", "site_eV": 0.53, "jump_Å": 1.5, "through": "3 Ta", "top_eV": 0.82}, {"from": "4 Ta", "site_eV": 0.56, "jump_Å": 1.1, "through": "3 Ta", "top_eV": 0.76}, {"from": "4 Ta", "site_eV": 0.61, "jump_Å": 0.8, "through": "5 Ta", "top_eV": 0.71}, {"from": "4 Ta", "site_eV": 0.68, "jump_Å": 1.1, "through": "4 Ta", "top_eV": 0.8}, {"from": "4 Ta", "site_eV": 0.58, "jump_Å": 2.2, "through": "3 Ta", "top_eV": 0.77}, {"from": "4 Ta", "site_eV": 0.57, "jump_Å": 1.6, "through": "4 Ta", "top_eV": 0.77}, {"from": "4 Ta", "site_eV": 0.74, "jump_Å": 1.8, "through": "4 Ta", "top_eV": 0.88}, {"from": "3 Ta", "site_eV": 0.47, "jump_Å": 1.3, "through": "3 Ta", "top_eV": 0.62}, {"from": "3 Ta", "site_eV": 0.5, "jump_Å": 1.2, "through": "3 Ta", "top_eV": 0.49}, {"from": "3 Ta", "site_eV": 0.04, "jump_Å": 2.5, "through": "2 Ta", "top_eV": 0.77}]}}}, "cell 2": {"search": "On the potential, 414 starts, 100 shakes of the lower sites and 300 rough paths gave sites at 151 places over 1 Å apart, and 44 saddles. No saddles were found to join 3 of the paths that were refined, which count by their highest points.", "solution_energy_eV": {"r²SCAN": -0.49, "PBEsol": -0.56, "RPBE": -0.28}, "activation_energy_of_permeation_eV": {"r²SCAN": 0.37, "PBEsol": 0.21, "RPBE": 0.53}, "activation_energy_of_diffusion_eV": {"r²SCAN": 0.86, "PBEsol": 0.77, "RPBE": 0.8}, "r²SCAN": {"lowest_site": {"neighbours_Å": "Ta 1.96, Ta 1.97, Ta 2.02", "charge_e": -0.56, "cell's_moment_μB": {"with_the_guest": 0.0, "glass_alone": 0.0}, "wavenumbers_per_cm": "898, 1253, 1438", "partial_volume_Å³": 1.6, "estimated_change_at_a_relaxed_volume_eV": -0.01, "host's_largest_move_Å": "Ta 0.07", "without_the_guest": "the glass relaxes back", "atoms_near": "Ta -1.04 1.60 0.44; Ta -1.02 -1.24 1.15; Ta -0.07 -0.42 -1.97; N -0.49 1.67 -1.56; N -0.41 -2.30 -0.68; N 2.34 -1.08 -0.36; N 1.80 0.11 2.00; N -0.88 0.75 2.58; Ta 2.80 0.85 0.43; Ta 1.11 3.11 -0.17"}, "highest_saddle": {"neighbours_Å": "Ta 2.04, Ta 2.05, N 2.09, N 2.14, Ta 2.22, Ta 2.27, Ta 2.46", "charge_e": -0.51, "cell's_moment_μB": {"with_the_guest": 0.0, "glass_alone": 0.0}, "wavenumbers_per_cm": "711i, 838, 1318", "partial_volume_Å³": 1.7, "estimated_change_at_a_relaxed_volume_eV": -0.01, "host's_largest_move_Å": "N 0.16", "without_the_guest": "the glass relaxes back", "atoms_near": "Ta -0.55 0.03 1.96; Ta -1.21 -0.92 -1.37; N 0.60 1.86 -0.76; N -0.95 -1.76 0.76; Ta 2.09 0.71 0.26; Ta 1.10 -1.99 0.10; Ta -1.81 1.60 -0.46; Ta 1.10 0.77 -2.48; Ta 0.12 2.91 1.06; N -3.17 -0.08 -0.55"}, "total_energies_over_the_lowest_site's_on_the_searches'_settings_eV": {"an_even_sample_of_the_places": [["4 Ta", 0.31], ["4 Ta", 0.43], ["1 N, 5 Ta", 0.52], ["4 Ta", 0.46], ["4 Ta", 0.45], ["4 Ta", 0.77], ["4 Ta", 0.8], ["4 Ta", 1.0], ["1 N, 4 Ta", 1.1], ["1 N, 4 Ta", 1.9]], "one_period_of_the_chain": [{"from": "3 Ta", "site_eV": 0.84, "jump_Å": 1.7, "through": "2 N, 5 Ta", "converged_saddle_eV": 0.9}, {"from": "3 Ta", "site_eV": 0.56, "jump_Å": 1.9, "through": "1 N, 3 Ta", "top_eV": 0.84}, {"from": "4 Ta", "site_eV": 0.24, "jump_Å": 2.1, "through": "3 Ta", "rough_path's_top_eV": 0.57}, {"from": "4 Ta", "site_eV": 0.45, "jump_Å": 0.4, "through": "5 Ta", "top_eV": 0.45}, {"from": "6 Ta", "site_eV": 0.45, "jump_Å": 2.1, "through": "3 Ta", "top_eV": 0.75}, {"from": "4 Ta", "site_eV": 0.56, "jump_Å": 1.0, "through": "4 Ta", "top_eV": 0.89}, {"from": "4 Ta", "site_eV": 0.86, "jump_Å": 0.8, "saddle": "none on the potential"}, {"from": "3 Ta", "site_eV": 0.69, "jump_Å": 2.6, "through": "4 Ta", "top_eV": 0.86}, {"from": "3 Ta", "site_eV": 0.24, "jump_Å": 2.2, "through": "2 Ta", "top_eV": 0.91}, {"from": "4 Ta", "site_eV": 0.53, "jump_Å": 1.5, "through": "4 Ta", "top_eV": 0.85}, {"from": "4 Ta", "site_eV": 0.57, "jump_Å": 1.6, "through": "3 Ta", "top_eV": 0.81}, {"from": "4 Ta", "site_eV": 0.52, "jump_Å": 0.6, "saddle": "none on the potential"}, {"from": "3 Ta", "site_eV": 0.67, "jump_Å": 1.5, "through": "4 Ta", "top_eV": 0.75}, {"from": "3 Ta", "site_eV": 0.04, "jump_Å": 1.6, "through": "3 Ta", "top_eV": 0.51}, {"from": "4 Ta", "site_eV": 0.52, "jump_Å": 1.2, "through": "3 Ta", "top_eV": 0.7}, {"from": "3 Ta", "site_eV": 0.62, "jump_Å": 0.9, "through": "5 Ta", "top_eV": 0.57}, {"from": "5 Ta", "site_eV": 0.37, "jump_Å": 1.8, "through": "3 Ta", "top_eV": 0.77}, {"from": "4 Ta", "site_eV": 0.54, "jump_Å": 2.0, "through": "3 Ta", "top_eV": 0.82}, {"from": "4 Ta", "site_eV": 0.33, "jump_Å": 1.1, "through": "3 Ta", "top_eV": 0.49}, {"from": "3 Ta", "site_eV": 0.55, "jump_Å": 1.5, "through": "3 Ta", "top_eV": 0.83}, {"from": "5 Ta", "site_eV": 0.56, "jump_Å": 1.4, "through": "3 Ta", "top_eV": 0.68}, {"from": "4 Ta", "site_eV": 0.4, "jump_Å": 0.8, "through": "5 Ta", "top_eV": 0.5}, {"from": "4 Ta", "site_eV": 0.47, "jump_Å": 1.4, "through": "3 Ta", "top_eV": 0.69}, {"from": "4 Ta", "site_eV": 0.44, "jump_Å": 1.7, "through": "3 Ta", "converged_saddle_eV": 0.89}, {"from": "4 Ta", "site_eV": 0.46, "jump_Å": 1.3, "through": "3 Ta", "top_eV": 0.73}, {"from": "4 Ta", "site_eV": 0.4, "jump_Å": 1.3, "through": "3 Ta", "top_eV": 0.47}, {"from": "3 Ta", "site_eV": 0.34, "jump_Å": 1.6, "through": "5 Ta", "rough_path's_top_eV": 0.35}, {"from": "4 Ta", "site_eV": 0.31, "jump_Å": 0.7, "through": "3 Ta", "top_eV": 0.3}, {"from": "3 Ta", "site_eV": 0.32, "jump_Å": 1.9, "through": "4 Ta", "top_eV": 0.87}]}}}, "cell 3": {"search": "On the potential, 416 starts, 100 shakes of the lower sites and 309 rough paths gave sites at 140 places over 1 Å apart, and 44 saddles.", "solution_energy_eV": {"r²SCAN": -0.71, "PBEsol": -0.8, "RPBE": -0.49}, "activation_energy_of_permeation_eV": {"r²SCAN": 0.26, "PBEsol": 0.11, "RPBE": 0.39}, "activation_energy_of_diffusion_eV": {"r²SCAN": 0.97, "PBEsol": 0.91, "RPBE": 0.88}, "r²SCAN": {"lowest_site": {"neighbours_Å": "Ta 1.98, Ta 2.00, Ta 2.00", "charge_e": -0.56, "cell's_moment_μB": {"with_the_guest": 0.0, "glass_alone": 0.0}, "wavenumbers_per_cm": "965, 1203, 1226", "partial_volume_Å³": 0.8, "estimated_change_at_a_relaxed_volume_eV": 0.0, "host's_largest_move_Å": "Ta 0.08", "without_the_guest": "the glass relaxes back", "atoms_near": "Ta -1.63 0.37 -1.07; Ta 1.47 0.27 -1.32; Ta -0.47 -1.93 0.22; N 1.68 1.86 0.23; N 1.34 -1.93 -0.95; N -0.11 1.44 -2.33; Ta 0.14 2.84 -0.71; N 1.76 -0.57 2.35; Ta 2.52 -1.95 0.83; Ta -0.23 -1.91 -2.68; Ta 2.89 0.87 1.49; Ta -2.15 -1.02 2.38; Ta -1.18 2.08 2.40"}, "highest_saddle": {"neighbours_Å": "Ta 1.82, Ta 1.83, Ta 1.87", "charge_e": -0.67, "cell's_moment_μB": {"with_the_guest": 0.0, "glass_alone": 0.0}, "wavenumbers_per_cm": "652i, 1754, 1807", "partial_volume_Å³": 2.9, "estimated_change_at_a_relaxed_volume_eV": -0.02, "host's_largest_move_Å": "Ta 0.10", "without_the_guest": "the glass relaxes back", "atoms_near": "Ta 0.03 1.61 0.84; Ta 1.61 -0.81 -0.27; Ta -1.55 -0.68 -0.80; Ta 0.27 -0.63 2.39; N 1.82 0.53 1.63; Ta 1.08 1.47 -2.18; Ta -2.10 1.88 -1.40; Ta -0.86 -2.85 1.06; Ta -2.48 -0.27 2.10; N -1.57 2.87 0.29; N -1.21 -1.68 -2.64; Ta 0.21 -3.05 -1.43"}, "total_energies_over_the_lowest_site's_on_the_searches'_settings_eV": {"an_even_sample_of_the_places": [["3 Ta", 0.34], ["4 Ta", 0.58], ["3 Ta", 0.7], ["4 Ta", 0.55], ["4 Ta", 0.69], ["4 Ta", 0.68], ["4 Ta", 0.93], ["4 Ta", 0.91], ["4 Ta", 1.38], ["1 N, 3 Ta", 2.52]], "one_period_of_the_chain": [{"from": "4 Ta", "site_eV": 0.52, "jump_Å": 1.5, "through": "3 Ta", "converged_saddle_eV": 0.93}, {"from": "4 Ta", "site_eV": 0.79, "jump_Å": 0.8, "through": "5 Ta", "top_eV": 0.78}, {"from": "4 Ta", "site_eV": 0.68, "jump_Å": 1.0, "through": "3 Ta", "top_eV": 0.78}, {"from": "4 Ta", "site_eV": 0.65, "jump_Å": 1.0, "through": "5 Ta", "top_eV": 0.74}, {"from": "4 Ta", "site_eV": 0.61, "jump_Å": 1.5, "through": "3 Ta", "top_eV": 0.89}, {"from": "4 Ta", "site_eV": 0.48, "jump_Å": 1.8, "through": "3 Ta", "top_eV": 0.8}, {"from": "6 Ta", "site_eV": 0.43, "jump_Å": 0.5, "through": "4 Ta", "top_eV": 0.57}, {"from": "3 Ta", "site_eV": 0.63, "jump_Å": 1.2, "through": "3 Ta", "top_eV": 0.8}, {"from": "4 Ta", "site_eV": 0.5, "jump_Å": 1.5, "through": "3 Ta", "top_eV": 0.81}, {"from": "5 Ta", "site_eV": 0.6, "jump_Å": 1.3, "through": "3 Ta", "top_eV": 0.78}, {"from": "4 Ta", "site_eV": 0.6, "jump_Å": 0.9, "through": "5 Ta", "top_eV": 0.74}, {"from": "4 Ta", "site_eV": 0.63, "jump_Å": 1.0, "through": "5 Ta", "top_eV": 0.69}, {"from": "4 Ta", "site_eV": 0.48, "jump_Å": 1.3, "through": "3 Ta", "top_eV": 0.73}, {"from": "4 Ta", "site_eV": 0.55, "jump_Å": 0.8, "through": "5 Ta", "top_eV": 0.63}, {"from": "4 Ta", "site_eV": 0.56, "jump_Å": 1.2, "through": "3 Ta", "top_eV": 0.76}, {"from": "4 Ta", "site_eV": 0.48, "jump_Å": 1.4, "through": "3 Ta", "top_eV": 0.63}, {"from": "4 Ta", "site_eV": 0.38, "jump_Å": 1.5, "through": "4 Ta", "top_eV": 0.61}, {"from": "3 Ta", "site_eV": 0.38, "jump_Å": 2.1, "through": "3 Ta", "top_eV": 0.98}, {"from": "4 Ta", "site_eV": 0.59, "jump_Å": 1.2, "through": "4 Ta", "top_eV": 0.69}, {"from": "4 Ta", "site_eV": 0.53, "jump_Å": 2.0, "through": "1 N, 4 Ta", "top_eV": 0.8}, {"from": "3 Ta", "site_eV": 0.16, "jump_Å": 1.8, "through": "2 Ta", "top_eV": 0.3}, {"from": "3 Ta", "site_eV": 0.16, "jump_Å": 2.6, "through": "3 Ta", "top_eV": 0.77}, {"from": "4 Ta", "site_eV": 0.51, "jump_Å": 1.2, "through": "3 Ta", "top_eV": 0.65}]}}}}, "run_times": ["r²SCAN relaxation of the glass alone, in VASP, 3 runs (108 atoms): 477 to 573 s each on 16 vCPUs (AMD EPYC).", "a map of the guest's sites and hops on the learned potential PET-MAD-S 1.6, 3 runs (109 atoms): 1,967 to 2,946 s each on 32 vCPUs (AMD EPYC, Intel Xeon).", "r²SCAN single points, relaxations and vibrations at the guest's sites, in VASP, 3 runs (109 atoms): 1,025 to 8,490 s each on 32 vCPUs (AMD EPYC, Intel Xeon).", "final r²SCAN single point without spin, in VASP, 9 runs (108 to 109 atoms): 799 to 1,450 s each on 32 vCPUs (AMD EPYC, Intel Xeon).", "final r²SCAN single point with spin, in VASP, 3 runs (108 atoms): 1,871 to 2,558 s each on 32 vCPUs (AMD EPYC).", "r²SCAN single points with and without spin, in VASP, 6 runs (109 atoms): 445 to 785 s each on 16 vCPUs (AMD EPYC, Intel Xeon).", "final PBEsol single point without spin, in VASP, 9 runs (108 to 109 atoms): 353 to 638 s each on 32 vCPUs (AMD EPYC, Intel Xeon).", "final RPBE single point without spin, in VASP, 9 runs (108 to 109 atoms): 364 to 755 s each on 32 vCPUs (AMD EPYC, Intel Xeon).", "r²SCAN relaxation of the glass with its guest taken out, in VASP, 6 runs (108 atoms): 384 to 600 s each on 16 vCPUs (AMD EPYC, Intel Xeon).", "r²SCAN single points, saddles and vibrations along the guest's chains of hops, in VASP, 3 runs (109 atoms): 3,501 to 28,068 s each on 32 vCPUs (AMD EPYC, Intel Xeon).", "r²SCAN single points of the guest's gas or crystal, in VASP (2 atoms): 302 s on 16 vCPUs (AMD EPYC).", "PBEsol single points of the guest's gas or crystal, in VASP (2 atoms): 202 s on 16 vCPUs (AMD EPYC).", "RPBE single points of the guest's gas or crystal, in VASP (2 atoms): 217 s on 16 vCPUs (AMD EPYC)."]}